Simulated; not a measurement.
{"formula": "Ag3AuSe2", "space_group": "R32", "property": "second-order optical susceptibility", "method": {"name": "r²SCAN perturbation theory to third order, for the electrons at low frequency with the ions held", "program": "The DFT code, with our own scripts for the figures over directions", "known_error": "The error of these figures isn't known, since our tests against measurement counted no such run."}, "notes": ["The response has local fields but no excitons, and keeps r²SCAN's own gap, which is about 0.2 eV on its k-mesh, though a mesh can miss the band edges.", "If spin–orbit coupling, which this response leaves out, makes the real gap narrower than r²SCAN's is without it, the electrons' response is probably larger, and if it closes or inverts the gap these values don't hold.", "The remaining notes are on the crystal's structure and ground state.", "r²SCAN puts Cu's and Ag's filled d levels too high, so such a compound's gap is typically 0.6 to 1.1 eV too narrow, and can close."], "caution": "Some of these results are doubtful; see the notes after them.", "structure": {"cell": {"a": 7.378, "c": 8.516}, "sites": [["Ag", "9d", 0.7017, 0, 0], ["Au", "3b", 0, 0, 0.5], ["Se", "6c", 0, 0, 0.2092]], "relaxed_in": "r²SCAN", "starting_structure": "a calculated one from the Alexandria database"}, "values": {"powder_d_pm_per_V": null, "largest_d_with_pump_and_harmonic_polarised_alike_pm_per_V": null}, "ground_state": {"method": "r²SCAN", "program": "dft", "energy_above_hull_meV_per_atom": 34, "magnetic_order": "none"}, "notes_on_the_results": {"notes": ["This run failed a check, so its figures are only in these notes, as calculated, and aren't given as values. In r²SCAN the gap is only 0.18 eV, under our limit of 0.3 eV, below which a response of third order may be far off. In r²SCAN the least direct gap is only 0.69 eV, under our limit of 0.7 eV, below which a response of third order depends strongly on the gap, and may not be converged.", "d = χ⁽²⁾/2 in pm/V, with x along a and z along c: d₁₁ = −48.8, and symmetry gives the rest.", "Kurtz and Perry's root mean square over orientations, as for a powder, is 33.7 pm/V. With the pump and its harmonic polarised alike, d reaches 48.8 pm/V, along a.", "The electrons' refractive index at low frequency is 3.258 for light polarised across c and 3.696 along it. Miller's ratio, the powder's d over the cube of the mean susceptibility of 10.6, is 0.028 pm/V. The run bounds its own numerical error at 0.01 pm/V in an entry of d.", "The remaining notes are on the crystal's structure and ground state.", "The crystal lies 34 meV per atom above another structure of this formula, a measured one (COD 9004898) in space group I4_132."]}, "run_times": {"this_property": ["r²SCAN DFPT Raman tensors and χ⁽²⁾ with their ground state (6 atoms, 5×5×5 k-mesh, 10×10×10 k-mesh for the density and further k-points of its own for the field's response): 9.0 min on 16 vCPUs (Intel Xeon)."]}}